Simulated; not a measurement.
{"material": "amorphous Ge₁₅S₅₀Se₃₅", "nominal_atomic_percent": {"Ge": 15.0, "S": 50.0, "Se": 35.0}, "how_its_cells_were_made": "A learned potential (a NEP) cooled 6 melts of about 100 atoms (starting temperature 1200 K) at 0.7 K/ps, under 0.3 GPa, and another, PET-MAD, annealed them. VASP, in r²SCAN+rVV10 without spin, then relaxed each glass's atoms and volume at 0 K. The melts were cooled under a load, which was chosen to bring six trial glasses near their measured densities. So fast a quench leaves more disorder than a real glass has, and the composition may really crystallise or unmix.", "cells": 6, "density": {"method": "The volume that VASP's r²SCAN+rVV10 gave after the learned potential's quench.", "known_error": "It was about 4% under the measured density in 32 chalcogenide glasses and films.", "g_per_cm3": 3.09}, "thermal_conductivity": {"method": "Calculated by the harmonic theory of Allen and Feldman, in r²SCAN+rVV10 without spin, by our plane-wave PAW DFT code. That relaxed each cell's atoms again at its volume, to 0.003 eV/Å, and found its force constants by perturbation theory, at 300 eV and Γ. They were interpolated to 4×4×4 wavevectors, with the long-ranged forces of the Born charges. A mode's diffusivity sums its couplings to the others by the heat flux, and we gave that sum's delta function a Gaussian's standard deviation of 0.5 to 0.53 meV, which is four spacings of the lower half of the modes. The modes have Bose–Einstein statistics, and the structure is frozen at every temperature. Anharmonicity, the long free paths of sound waves, any electrons' heat and a film's interfaces are left out.", "known_error": "It usually reads low, and it failed its check on changes. For about 35 chalcogenide glasses and films at room temperature, it gave a median of about 0.75 of the measured value, and 0.6 to 1.15 for eight in ten. Most bulk selenides read about 0.7, as did Ge₂Sb₂Te₅, the best-measured film, while one laboratory's films and two Te-rich glasses mostly read high. It followed the changes among bulk Ge–Ga–Se glasses, but among like tellurides it did worse than assuming none. Other temperatures are unchecked, and many such glasses soften or crystallise below 600 K.", "numerical_tests": "In tests on about ten chalcogenide cells, another k-point moved the value at 300 K by up to 4%, and the recommended 500 eV by about 1% at most. Leaving out the Born charges' forces lowered it by 2 to 6%. VASP's force constants, with our own sum, gave 7% more in one cell. Twice the atoms moved GeSe₂'s by −1 ± 3%.", "cautions": ["Some of these results are doubtful; see the notes after them."], "at_300_k_w_per_m_k": 0.132, "its_standard_error_over_the_cells": 0.004, "by_cell_at_300_k_w_per_m_k": {"1": 0.12, "2": 0.147, "3": 0.135, "4": 0.136, "5": 0.125, "6": 0.129}, "thermal_diffusivity_at_300_k_mm2_per_s": 0.103, "by_temperature_w_per_m_k": {"100 K": 0.118, "150 K": 0.125, "200 K": 0.129, "250 K": 0.131, "300 K": 0.132, "400 K": 0.133, "500 K": 0.134, "600 K": 0.134}, "notes_on_the_results": {"cautions": ["In cell 1, some interpolated modes away from Γ are imaginary, and are left out."]}}, "minimum_thermal_conductivity": {"method": "Cahill and Pohl's formula, for comparison, with the speeds of sound from Voigt's averages of VASP's r²SCAN+rVV10 elastic constants. For those a learned potential proposed how the ions follow a strain.", "known_error": "It reads high. For about 35 chalcogenides, the value at 300 K was a median 1.3 times the measured one, and 1.1 to 2.1 for eight in ten. Such cells' Young's moduli average about 14% under the measured ones, so the speeds are probably a little low.", "longitudinal_and_transverse_speeds_km_per_s": [2.14, 1.11], "at_300_k_w_per_m_k": 0.25, "at_high_temperature_w_per_m_k": 0.26}, "thermodynamics": {"method": "Our harmonic sums over the same r²SCAN+rVV10 modes of our DFT code, at constant volume.", "known_error": "They weren't checked against measurements. They leave out anharmonicity, expansion, the glass transition and the configurational entropy.", "heat_capacity_j_per_g_k": {"100 K": 0.266, "150 K": 0.333, "200 K": 0.373, "250 K": 0.398, "300 K": 0.414, "400 K": 0.431, "500 K": 0.44, "600 K": 0.445}, "vibrational_entropy_at_300_k_j_per_k_and_mole_of_atoms": 36.2, "zero_point_energy_mev_per_atom": 36.3}, "vibrations": {"method": "Our sums over the same harmonic r²SCAN+rVV10 modes and Allen–Feldman diffusivities of our DFT code, with the cells pooled. A participation ratio is 1 where all atoms share a mode's energy equally.", "known_error": "They weren't checked against measurements. In four cells of various glasses, VASP's wavenumbers agreed within about 5 cm⁻¹ (root mean square). So small a cell describes the lowest band poorly, and overstates a localised mode's participation ratio.", "columns": ["per cent of the modes", "their mean diffusivity in mm²/s", "per cent of the conductivity at 300 K", "their mean participation ratio at Γ", "per cent of the infrared intensity at Γ, by the Born charges of every cell"], "by_wavenumber_per_cm": {"0 to 50": [15.0, 0.298, 47.7, 0.39, 0.4], "50 to 100": [18.9, 0.158, 31.6, 0.39, 1.4], "100 to 150": [14.3, 0.079, 11.7, 0.32, 3.7], "150 to 200": [10.6, 0.036, 3.9, 0.18, 4.9], "200 to 250": [6.5, 0.008, 0.5, 0.07, 4.8], "250 to 300": [5.9, 0.008, 0.4, 0.06, 9.2], "300 to 350": [7.8, 0.014, 1.0, 0.07, 20.8], "350 to 400": [13.3, 0.026, 2.9, 0.1, 44.0], "400 to 450": [4.7, 0.007, 0.3, 0.05, 9.3], "450 to 500": [2.5, 0.001, 0.0, 0.02, 1.3], "500 to 550": [0.4, 0.0, 0.0, 0.02, 0.2], "550 to 600": [0.1, 0.0, 0.0, 0.02, 0.1]}}, "dielectric_response": {"method": "Perturbation theory in r²SCAN+rVV10 by our DFT code, on one shifted k-point, with the ions' part from the harmonic modes at Γ. One soft mode can dominate that part in a cell, so these are medians over every cell.", "known_error": "These weren't checked against measurements, and defect levels in a quenched cell's gap can inflate them. In 99 chalcogenide cells the electronic constant was a median 6% above that of a method in VASP, and the static one 9%.", "electronic_dielectric_constant": 5.19, "static_dielectric_constant": 6.3, "mean_born_charges_e": {"Ge": 2.46, "S": -0.64, "Se": -0.12}}, "run_times": ["r²SCAN+rVV10 relaxation, perturbation theory with a field and Allen–Feldman sums in our DFT code, 6 runs (100 atoms): 791 to 1,034 s each on 16 vCPUs (AMD EPYC)."]}